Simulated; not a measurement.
{"formula": "Hf2AlGe3", "space_group": "Amm2", "property": "relaxed structure and formation energy", "method": {"name": "r²SCAN", "program": "dft", "known_error": "On alloys and other crystals with few anions or none in our tests, it missed measured formation enthalpies by 0.05 eV per atom and volumes by 1.5% on average. Its competing phases and elements may have used any of our builds. Put on one zero, their energies agreed within 0.13 meV per atom in nine of ten, but about one magnetic run in fifty ended in another state."}, "notes": ["A learned potential took the relaxation's first steps, and DFT finished it. No distortion of lower symmetry was looked for, except any that an order of spins or orbitals brings, so the crystal may be unstable against one.", "The values with spin–orbit coupling rest on a further run, with no atom moved. All the others leave it out.", "The hull is built from a list of measured and predicted phases of these elements, in the same method. Most of those were relaxed by a learned potential and then loosely by DFT, which in a few left the potential's cell as it was.", "In our tests the cohesive energies of 22 transition metals missed by 0.4 eV per atom on average, and a compound carries its elements' errors in proportion.", "The states at the Fermi level are averaged over about 0.1 eV.", "A label such as Hf1 counts that element's sites, in the structure's order.", "The formation energy is relative to hcp Hf, fcc Al and diamond Ge.", "Our list of phases has no other structure of this formula, so none was compared."], "structure": {"cell": {"a": 3.765, "b": 3.797, "c": 14.806}, "sites": [["Hf", "2a", 0, 0, 0], ["Hf", "2b", 0.5, 0, 0.201], ["Al", "2a", 0, 0, 0.3501], ["Ge", "2a", 0, 0, 0.664], ["Ge", "2b", 0.5, 0, 0.5356], ["Ge", "2b", 0.5, 0, 0.8512]], "relaxed_in": "r²SCAN", "before_relaxation": {"source": "a calculated one, made by putting other elements into a structure from the Materials Project or the Crystallography Open Database and relaxing it with the learned potential PET-OMat", "space_group": "Amm2", "cell": {"a": 3.802, "b": 3.825, "c": 14.882}, "sites": [["Hf", "2a", 0, 0, 0], ["Hf", "2b", 0.5, 0, 0.2011], ["Al", "2a", 0, 0, 0.3502], ["Ge", "2a", 0, 0, 0.6656], ["Ge", "2b", 0.5, 0, 0.5358], ["Ge", "2b", 0.5, 0, 0.8512]]}}, "values": {"formation_energy_eV_per_atom": -0.515, "energy_above_hull_meV_per_atom": 0, "cohesive_energy_eV_per_atom": 5.17, "band_gap_eV": 0.0, "states_at_fermi_level_per_eV_per_atom": 0.23, "unenhanced_sommerfeld_coefficient_mJ_per_K2_per_mol_of_atoms": 0.54, "density_g_per_cm3": 9.44, "volume_Å3_per_atom": 17.64, "magnetic_order": "none", "formation_energy_with_spin_orbit_eV_per_atom": -0.515, "band_gap_with_spin_orbit_eV": 0.0, "states_at_fermi_level_with_spin_orbit_per_eV_per_atom": 0.22, "dimensions_of_bonding": 3, "is_polar": true, "nearest_neighbours_Å": {"Al–Ge": 2.67, "Ge–Ge": 2.68, "Hf–Ge": 2.73}, "neighbours": {"Hf1": "8 Ge (4 at 2.73, 2 at 2.90 and 2 at 3.08 Å), 2 Al at 2.92 Å and 2 Hf at 3.52 Å", "Hf2": "8 Ge (4 at 2.73, 2 at 2.92 and 2 at 3.10 Å), 2 Al at 2.90 Å and 2 Hf at 3.52 Å", "Al": "4 Ge at 2.67 Å and 4 Hf (2 at 2.90 and 2 at 2.92 Å)", "Ge1": "2 Ge at 2.68 Å and 6 Hf (4 at 2.73 and 2 at 3.08 Å)", "Ge2": "2 Ge at 2.68 Å and 6 Hf (4 at 2.73 and 2 at 3.10 Å)", "Ge3": "4 Al at 2.67 Å and 4 Hf (2 at 2.90 and 2 at 2.92 Å)"}, "shortest_distances_of_other_pairs_Å": {"Al–Al": 3.76}, "lowest_mixture_of_other_formulas": [{"formula": "Hf3AlGe5", "space_group": "Amm2", "share_of_atoms": 0.872, "formation_energy_eV_per_atom": -0.508, "structure_is_from": "the Materials Project"}, {"formula": "HfAl3", "space_group": "I4/mmm", "share_of_atoms": 0.093, "formation_energy_eV_per_atom": -0.439, "structure_is_from": "the Materials Project"}, {"formula": "Hf5Ge4", "space_group": "Pnma", "share_of_atoms": 0.035, "formation_energy_eV_per_atom": -0.763, "structure_is_from": "the Materials Project"}], "energy_above_that_mixture_meV_per_atom": -5}, "notes_on_the_results": {"notes": ["The relaxed crystal is itself among the listed phases, one built by analogy with a form of Ti₂AlGe₃.", "No lower state came from starting with parallel spins."]}, "run_times": {"relaxation_and_ground_state": ["The learned potential PET-MAD, first guess at the structure, which DFT may not use (6 atoms): 16 s on 4 vCPUs (AMD EPYC).", "r²SCAN single point, 5 runs (6 atoms): from 9 s (320 k-points, light settings) to 23 s (880 k-points) on 4 vCPUs (AMD EPYC), summing to 73 s.", "r²SCAN relaxation (6 atoms, 384 k-points, 5 steps): 22 s on 4 vCPUs (AMD EPYC).", "r²SCAN relaxation (6 atoms, 880 k-points, 4 steps): 13 s on 16 vCPUs (AMD EPYC).", "r²SCAN single point with band energies (6 atoms, 448 k-points, bands at 351 k-points): 12 s on 16 vCPUs (AMD EPYC).", "r²SCAN single point with density of states (6 atoms, 160 k-points, 1,280-point k-mesh for the density of states): 27 s on 4 vCPUs (AMD EPYC).", "r²SCAN+SOC single point with density of states (6 atoms, 160 k-points, 1,280-point k-mesh for the density of states): 22 s on 16 vCPUs (AMD EPYC).", "Together these used 22 vCPU-minutes."]}}